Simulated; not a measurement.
{"formula": "La3Ru2Pd2Ge4", "space_group": "Immm", "property": "Mössbauer parameters", "of": {"nucleus": "99Ru"}, "method": {"name": "r²SCAN", "program": "dft", "known_error": "In our tests its isomer shifts missed 11 measured ones by 0.06 mm/s on average, of a range of 1.9."}, "notes": ["The parameters are for atoms at rest. Velocities are for the γ ray of 89.4 keV. The coupling is eQVzz, for the excited level's tabulated quadrupole moment Q of +231 mb (Stone, IAEA, INDC(NDS)-0833, 2021).", "The isomer shift is against Ru metal, from the density at the nucleus by a straight line that is fitted to the measured shifts of 11 sites. Four of those are complex ions, which we calculated in salts of our own choice. We haven't compared this nucleus's calculated couplings with measured ones."], "values": {"sites": {"Ru": {"isomer_shift_mm_per_s": -0.4, "quadrupole_coupling_mm_per_s": 0.67, "Vzz_1e21_V_per_m2": 8.66, "asymmetry": 0.11, "Vzz_axis": "along c"}}}, "structure": {"cell": {"a": 4.284, "b": 4.37, "c": 24.738}, "sites": [["La", "2a", 0, 0, 0], ["La", "4j", 0.5, 0, 0.3476], ["Ru", "4i", 0, 0, 0.2499], ["Pd", "4j", 0.5, 0, 0.0997], ["Ge", "4i", 0, 0, 0.4497], ["Ge", "4j", 0.5, 0, 0.2025]], "relaxed_in": "r²SCAN", "starting_structure": "a calculated one from the Open Quantum Materials Database"}, "ground_state": {"method": "r²SCAN", "program": "dft", "energy_above_hull_meV_per_atom": 0, "magnetic_order": "none"}, "notes_on_the_results": {"notes": ["By Löwdin's projections, Ru's d orbitals hold 7.50 electrons, and dxy + dx²−y² − (dxz + dyz)/2 − dz² is −0.24, with z along the axis of Vzz. These counts move charge from anions to cations, so they compare only between sites with like neighbours, and to about 0.03 electron. A positive imbalance makes Vzz more positive, but uneven p orbitals, which aren't counted, often outweigh it."]}, "run_times": {"this_property": ["r²SCAN single point with electric field gradients (11 atoms, 880 k-points): 29 s on 16 vCPUs (AMD EPYC).", "r²SCAN single point with electric field gradients (11 atoms, 400 k-points): 45 s on 4 vCPUs (AMD EPYC).", "r²SCAN single point (11 atoms, 400 k-points): 61 s on 4 vCPUs (AMD EPYC).", "Together these used 15 vCPU-minutes."]}}